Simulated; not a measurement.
{"series": "on bare α-Al₂O₃(0001): SiH₂L₂ dissociates at its bond to L", "what_changes": "the ligand L", "about": "These values are gathered from the members' own records, and the series may have further members that aren't given here. A pair of members is compared in the methods that have both. The methods disagree on it if two put it in opposite orders, each by more than any stated margin, and it's otherwise too close to tell if one is within that margin. Signs are counted likewise. A percentage is null where the mean size is within the margin. Agreement between methods doesn't show that they're right.", "quantities": [{"quantity": "the barrier from the lowest earlier minimum on the surface to the saddle, in eV", "methods_and_checks": ["Plane-wave PAW DFT on slabs in VASP 6.6.1, with no zero-point terms. A learned potential proposed the structures, r²SCAN+rVV10 converged them, and any other method is a single point on those. This sort of step missed our check against measurements. Against 2 measured activation energies of water's and methanol's sticking on Si(001), with zero-point terms added, r²SCAN+rVV10 was off by 0.45 eV on average (123% of their mean size), and too low in each. On the same structures the error was 0.27 eV (74%) in HSE06-D3(BJ), 0.33 eV (92%) in rev-vdW-DF2, 0.15 eV (40%) in RPBE. An apparent activation energy of sticking is only a rough measure of the saddle's energy from the gas. No precursor was checked. These checks, and any counts of repeated searches, are from calculations in our DFT code, another code. On our DFT code's structures for 81 cases, VASP's barriers and energies differed from that code's by a mean 0.016 eV in r²SCAN+rVV10 (1.4% of their mean size), by 0.009 eV or less in HSE06-D3(BJ) and RPBE (under 1%), and by 0.031 eV in rev-vdW-DF2 (3%). In the 38 quickest of 64 cases that were repeated whole, r²SCAN+rVV10's values differed by a median 0.013 eV (1%). But three of those searches ended with another path or site, and had values up to fourfold, or 1.5 eV, apart. RPBE has no dispersion term, so can put a state that dispersion binds, as it does a large adsorbed molecule, far too high. The methods' agreement is therefore also counted without it."], "members": [{"member": "Cl", "r²SCAN+rVV10": 0.22, "HSE06-D3(BJ)": 0.21, "rev-vdW-DF2": 0.16, "RPBE": 0.19}, {"member": "I", "note": "Its own record lists a doubt.", "r²SCAN+rVV10": 0.62, "HSE06-D3(BJ)": 0.53, "rev-vdW-DF2": 0.57, "RPBE": 0.42}, {"member": "NEt₂", "note": "Its own record lists a doubt. Its saddle is very loose, or another motion's.", "r²SCAN+rVV10": 1.54, "HSE06-D3(BJ)": 1.47, "rev-vdW-DF2": 1.47, "RPBE": 1.31}, {"member": "NHtBu", "note": "Its own record lists a doubt.", "r²SCAN+rVV10": 0.72, "HSE06-D3(BJ)": 0.73, "rev-vdW-DF2": 0.65, "RPBE": 0.57}], "agreement": {"margin": 0.03, "all methods but RPBE": {"on_each_member's_sign": {"agree": 4, "disagree": 0}, "on_each_pair's_order": {"agree": 6, "disagree": 0}}, "all methods": {"on_each_member's_sign": {"agree": 4, "disagree": 0}, "on_each_pair's_order": {"agree": 6, "disagree": 0}}, "HSE06-D3(BJ) against r²SCAN+rVV10": {"on_each_member's_sign": {"agree": 4, "disagree": 0}, "on_each_pair's_order": {"agree": 6, "disagree": 0}, "mean_difference": -0.04, "mean_absolute_difference_as_percent_of_the_mean_size": 5.8, "mean_absolute_difference_in_changes_between_members_as_percent_of_their_mean_size": 8.9}, "rev-vdW-DF2 against r²SCAN+rVV10": {"on_each_member's_sign": {"agree": 4, "disagree": 0}, "on_each_pair's_order": {"agree": 6, "disagree": 0}, "mean_difference": -0.0625, "mean_absolute_difference_as_percent_of_the_mean_size": 8.1, "mean_absolute_difference_in_changes_between_members_as_percent_of_their_mean_size": 1.7}, "RPBE against r²SCAN+rVV10": {"on_each_member's_sign": {"agree": 4, "disagree": 0}, "on_each_pair's_order": {"agree": 6, "disagree": 0}, "mean_difference": -0.152, "mean_absolute_difference_as_percent_of_the_mean_size": 19.7, "mean_absolute_difference_in_changes_between_members_as_percent_of_their_mean_size": 16.0}}}, {"quantity": "the largest rise on the whole way from the reactants to the products, any desorption included, in eV", "methods_and_checks": ["Plane-wave PAW DFT on slabs in VASP 6.6.1, with no zero-point terms. A learned potential proposed the structures, r²SCAN+rVV10 converged them, and any other method is a single point on those. This sort of step missed our check against measurements. Against 2 measured activation energies of water's and methanol's sticking on Si(001), with zero-point terms added, r²SCAN+rVV10 was off by 0.45 eV on average (123% of their mean size), and too low in each. On the same structures the error was 0.27 eV (74%) in HSE06-D3(BJ), 0.33 eV (92%) in rev-vdW-DF2, 0.15 eV (40%) in RPBE. An apparent activation energy of sticking is only a rough measure of the saddle's energy from the gas. No precursor was checked. These checks, and any counts of repeated searches, are from calculations in our DFT code, another code. On our DFT code's structures for 81 cases, VASP's barriers and energies differed from that code's by a mean 0.016 eV in r²SCAN+rVV10 (1.4% of their mean size), by 0.009 eV or less in HSE06-D3(BJ) and RPBE (under 1%), and by 0.031 eV in rev-vdW-DF2 (3%). In the 38 quickest of 64 cases that were repeated whole, r²SCAN+rVV10's values differed by a median 0.013 eV (1%). But three of those searches ended with another path or site, and had values up to fourfold, or 1.5 eV, apart. RPBE has no dispersion term, so can put a state that dispersion binds, as it does a large adsorbed molecule, far too high. The methods' agreement is therefore also counted without it."], "members": [{"member": "Cl", "r²SCAN+rVV10": 0.22, "HSE06-D3(BJ)": 0.21, "rev-vdW-DF2": 0.16, "RPBE": 0.19}, {"member": "I", "note": "Its own record lists a doubt.", "r²SCAN+rVV10": 0.62, "HSE06-D3(BJ)": 0.53, "rev-vdW-DF2": 0.57, "RPBE": 0.42}, {"member": "NEt₂", "note": "Its own record lists a doubt. Its saddle is very loose, or another motion's.", "r²SCAN+rVV10": 1.54, "HSE06-D3(BJ)": 1.47, "rev-vdW-DF2": 1.47, "RPBE": 1.31}, {"member": "NHtBu", "note": "Its own record lists a doubt.", "r²SCAN+rVV10": 0.72, "HSE06-D3(BJ)": 0.73, "rev-vdW-DF2": 0.65, "RPBE": 0.57}], "agreement": {"margin": 0.03, "all methods but RPBE": {"on_each_member's_sign": {"agree": 4, "disagree": 0}, "on_each_pair's_order": {"agree": 6, "disagree": 0}}, "all methods": {"on_each_member's_sign": {"agree": 4, "disagree": 0}, "on_each_pair's_order": {"agree": 6, "disagree": 0}}, "HSE06-D3(BJ) against r²SCAN+rVV10": {"on_each_member's_sign": {"agree": 4, "disagree": 0}, "on_each_pair's_order": {"agree": 6, "disagree": 0}, "mean_difference": -0.04, "mean_absolute_difference_as_percent_of_the_mean_size": 5.8, "mean_absolute_difference_in_changes_between_members_as_percent_of_their_mean_size": 8.9}, "rev-vdW-DF2 against r²SCAN+rVV10": {"on_each_member's_sign": {"agree": 4, "disagree": 0}, "on_each_pair's_order": {"agree": 6, "disagree": 0}, "mean_difference": -0.0625, "mean_absolute_difference_as_percent_of_the_mean_size": 8.1, "mean_absolute_difference_in_changes_between_members_as_percent_of_their_mean_size": 1.7}, "RPBE against r²SCAN+rVV10": {"on_each_member's_sign": {"agree": 4, "disagree": 0}, "on_each_pair's_order": {"agree": 6, "disagree": 0}, "mean_difference": -0.152, "mean_absolute_difference_as_percent_of_the_mean_size": 19.7, "mean_absolute_difference_in_changes_between_members_as_percent_of_their_mean_size": 16.0}}}, {"quantity": "the saddle's energy from the gas, in eV", "methods_and_checks": ["Plane-wave PAW DFT on slabs in VASP 6.6.1, with no zero-point terms. A learned potential proposed the structures, r²SCAN+rVV10 converged them, and any other method is a single point on those. This sort of step missed our check against measurements. Against 2 measured activation energies of water's and methanol's sticking on Si(001), with zero-point terms added, r²SCAN+rVV10 was off by 0.45 eV on average (123% of their mean size), and too low in each. On the same structures the error was 0.27 eV (74%) in HSE06-D3(BJ), 0.33 eV (92%) in rev-vdW-DF2, 0.15 eV (40%) in RPBE. An apparent activation energy of sticking is only a rough measure of the saddle's energy from the gas. No precursor was checked. These checks, and any counts of repeated searches, are from calculations in our DFT code, another code. On our DFT code's structures for 81 cases, VASP's barriers and energies differed from that code's by a mean 0.016 eV in r²SCAN+rVV10 (1.4% of their mean size), by 0.009 eV or less in HSE06-D3(BJ) and RPBE (under 1%), and by 0.031 eV in rev-vdW-DF2 (3%). In the 38 quickest of 64 cases that were repeated whole, r²SCAN+rVV10's values differed by a median 0.013 eV (1%). But three of those searches ended with another path or site, and had values up to fourfold, or 1.5 eV, apart. RPBE has no dispersion term, so can put a state that dispersion binds, as it does a large adsorbed molecule, far too high. The methods' agreement is therefore also counted without it."], "members": [{"member": "Cl", "r²SCAN+rVV10": -0.73, "HSE06-D3(BJ)": -0.88, "rev-vdW-DF2": -0.71, "RPBE": 0.2}, {"member": "I", "note": "Its own record lists a doubt.", "r²SCAN+rVV10": -0.78, "HSE06-D3(BJ)": -1.11, "rev-vdW-DF2": -0.77, "RPBE": 0.21}, {"member": "NEt₂", "note": "Its own record lists a doubt. Its saddle is very loose, or another motion's.", "r²SCAN+rVV10": -1.84, "HSE06-D3(BJ)": -2.12, "rev-vdW-DF2": -1.68, "RPBE": 0.2}, {"member": "NHtBu", "note": "Its own record lists a doubt.", "r²SCAN+rVV10": -2.51, "HSE06-D3(BJ)": -2.76, "rev-vdW-DF2": -2.34, "RPBE": -0.47}], "agreement": {"margin": 0.03, "all methods but RPBE": {"on_each_member's_sign": {"agree": 4, "disagree": 0}, "on_each_pair's_order": {"agree": 6, "disagree": 0}}, "all methods": {"on_each_member's_sign": {"agree": 1, "disagree": 3}, "on_each_pair's_order": {"agree": 3, "disagree": 0, "too_close_to_tell": 3}}, "HSE06-D3(BJ) against r²SCAN+rVV10": {"on_each_member's_sign": {"agree": 4, "disagree": 0}, "on_each_pair's_order": {"agree": 6, "disagree": 0}, "mean_difference": -0.253, "mean_absolute_difference_as_percent_of_the_mean_size": 17.2, "mean_absolute_difference_in_changes_between_members_as_percent_of_their_mean_size": 8.9}, "rev-vdW-DF2 against r²SCAN+rVV10": {"on_each_member's_sign": {"agree": 4, "disagree": 0}, "on_each_pair's_order": {"agree": 6, "disagree": 0}, "mean_difference": 0.09, "mean_absolute_difference_as_percent_of_the_mean_size": 6.1, "mean_absolute_difference_in_changes_between_members_as_percent_of_their_mean_size": 9.7}, "RPBE against r²SCAN+rVV10": {"on_each_member's_sign": {"agree": 1, "disagree": 3}, "on_each_pair's_order": {"agree": 3, "disagree": 0, "too_close_to_tell": 3}, "mean_difference": 1.5, "mean_absolute_difference_as_percent_of_the_mean_size": 102.4, "mean_absolute_difference_in_changes_between_members_as_percent_of_their_mean_size": 68.4}}}, {"quantity": "the adsorption energy, in eV", "methods_and_checks": ["Plane-wave PAW DFT on slabs in VASP 6.6.1, with no zero-point terms. A learned potential proposed the structures, r²SCAN+rVV10 converged them, and any other method is a single point on those. This sort of step missed our check against measurements. Against 2 measured activation energies of water's and methanol's sticking on Si(001), with zero-point terms added, r²SCAN+rVV10 was off by 0.45 eV on average (123% of their mean size), and too low in each. On the same structures the error was 0.27 eV (74%) in HSE06-D3(BJ), 0.33 eV (92%) in rev-vdW-DF2, 0.15 eV (40%) in RPBE. An apparent activation energy of sticking is only a rough measure of the saddle's energy from the gas. No precursor was checked. These checks, and any counts of repeated searches, are from calculations in our DFT code, another code. On our DFT code's structures for 81 cases, VASP's barriers and energies differed from that code's by a mean 0.016 eV in r²SCAN+rVV10 (1.4% of their mean size), by 0.009 eV or less in HSE06-D3(BJ) and RPBE (under 1%), and by 0.031 eV in rev-vdW-DF2 (3%). In the 38 quickest of 64 cases that were repeated whole, r²SCAN+rVV10's values differed by a median 0.013 eV (1%). But three of those searches ended with another path or site, and had values up to fourfold, or 1.5 eV, apart. RPBE has no dispersion term, so can put a state that dispersion binds, as it does a large adsorbed molecule, far too high. The methods' agreement is therefore also counted without it."], "members": [{"member": "Cl", "r²SCAN+rVV10": -0.95, "HSE06-D3(BJ)": -1.09, "rev-vdW-DF2": -0.87, "RPBE": 0.01}, {"member": "I", "note": "Its own record lists a doubt.", "r²SCAN+rVV10": -1.41, "HSE06-D3(BJ)": -1.65, "rev-vdW-DF2": -1.34, "RPBE": -0.2}, {"member": "NEt₂", "note": "Its own record lists a doubt.", "r²SCAN+rVV10": -3.38, "HSE06-D3(BJ)": -3.59, "rev-vdW-DF2": -3.15, "RPBE": -1.11}, {"member": "NHtBu", "note": "Its own record lists a doubt. In its adsorbed state a bond of the surface's own has already changed. Its adsorbed state lies past the path's highest saddle, and isn't the one in which the gas first binds.", "r²SCAN+rVV10": -3.23, "HSE06-D3(BJ)": -3.49, "rev-vdW-DF2": -3.04, "RPBE": -1.27}], "agreement": {"margin": 0.03, "all methods but RPBE": {"on_each_member's_sign": {"agree": 4, "disagree": 0}, "on_each_pair's_order": {"agree": 6, "disagree": 0}}, "all methods": {"on_each_member's_sign": {"agree": 3, "disagree": 0, "too_close_to_tell": 1}, "on_each_pair's_order": {"agree": 5, "disagree": 1}}, "HSE06-D3(BJ) against r²SCAN+rVV10": {"on_each_member's_sign": {"agree": 4, "disagree": 0}, "on_each_pair's_order": {"agree": 6, "disagree": 0}, "mean_difference": -0.213, "mean_absolute_difference_as_percent_of_the_mean_size": 9.5, "mean_absolute_difference_in_changes_between_members_as_percent_of_their_mean_size": 4.3}, "rev-vdW-DF2 against r²SCAN+rVV10": {"on_each_member's_sign": {"agree": 4, "disagree": 0}, "on_each_pair's_order": {"agree": 6, "disagree": 0}, "mean_difference": 0.142, "mean_absolute_difference_as_percent_of_the_mean_size": 6.4, "mean_absolute_difference_in_changes_between_members_as_percent_of_their_mean_size": 6.5}, "RPBE against r²SCAN+rVV10": {"on_each_member's_sign": {"agree": 3, "disagree": 0, "too_close_to_tell": 1}, "on_each_pair's_order": {"agree": 5, "disagree": 1}, "mean_difference": 1.6, "mean_absolute_difference_as_percent_of_the_mean_size": 71.3, "mean_absolute_difference_in_changes_between_members_as_percent_of_their_mean_size": 51.4}}}, {"quantity": "the reaction energy, in eV", "methods_and_checks": ["Plane-wave PAW DFT on slabs in VASP 6.6.1, with no zero-point terms. A learned potential proposed the structures, r²SCAN+rVV10 converged them, and any other method is a single point on those. This sort of step missed our check against measurements. Against 2 measured activation energies of water's and methanol's sticking on Si(001), with zero-point terms added, r²SCAN+rVV10 was off by 0.45 eV on average (123% of their mean size), and too low in each. On the same structures the error was 0.27 eV (74%) in HSE06-D3(BJ), 0.33 eV (92%) in rev-vdW-DF2, 0.15 eV (40%) in RPBE. An apparent activation energy of sticking is only a rough measure of the saddle's energy from the gas. No precursor was checked. These checks, and any counts of repeated searches, are from calculations in our DFT code, another code. On our DFT code's structures for 81 cases, VASP's barriers and energies differed from that code's by a mean 0.016 eV in r²SCAN+rVV10 (1.4% of their mean size), by 0.009 eV or less in HSE06-D3(BJ) and RPBE (under 1%), and by 0.031 eV in rev-vdW-DF2 (3%). In the 38 quickest of 64 cases that were repeated whole, r²SCAN+rVV10's values differed by a median 0.013 eV (1%). But three of those searches ended with another path or site, and had values up to fourfold, or 1.5 eV, apart. RPBE has no dispersion term, so can put a state that dispersion binds, as it does a large adsorbed molecule, far too high. The methods' agreement is therefore also counted without it."], "members": [{"member": "Cl", "r²SCAN+rVV10": -2.44, "HSE06-D3(BJ)": -2.58, "rev-vdW-DF2": -2.25, "RPBE": -1.27}, {"member": "I", "note": "Its own record lists a doubt.", "r²SCAN+rVV10": -2.54, "HSE06-D3(BJ)": -2.88, "rev-vdW-DF2": -2.35, "RPBE": -1.21}, {"member": "NEt₂", "note": "Its own record lists a doubt. In RPBE another of its products lies lower.", "r²SCAN+rVV10": -2.09, "HSE06-D3(BJ)": -2.34, "rev-vdW-DF2": -1.84, "RPBE": 0.17}, {"member": "NHtBu", "note": "Its own record lists a doubt.", "r²SCAN+rVV10": -3.01, "HSE06-D3(BJ)": -3.25, "rev-vdW-DF2": -2.78, "RPBE": -1.03}], "agreement": {"margin": 0.03, "all methods but RPBE": {"on_each_member's_sign": {"agree": 4, "disagree": 0}, "on_each_pair's_order": {"agree": 6, "disagree": 0}}, "all methods": {"on_each_member's_sign": {"agree": 3, "disagree": 1}, "on_each_pair's_order": {"agree": 3, "disagree": 3}}, "HSE06-D3(BJ) against r²SCAN+rVV10": {"on_each_member's_sign": {"agree": 4, "disagree": 0}, "on_each_pair's_order": {"agree": 6, "disagree": 0}, "mean_difference": -0.243, "mean_absolute_difference_as_percent_of_the_mean_size": 9.6, "mean_absolute_difference_in_changes_between_members_as_percent_of_their_mean_size": 21.3}, "rev-vdW-DF2 against r²SCAN+rVV10": {"on_each_member's_sign": {"agree": 4, "disagree": 0}, "on_each_pair's_order": {"agree": 6, "disagree": 0}, "mean_difference": 0.215, "mean_absolute_difference_as_percent_of_the_mean_size": 8.5, "mean_absolute_difference_in_changes_between_members_as_percent_of_their_mean_size": 7.7}, "RPBE against r²SCAN+rVV10": {"on_each_member's_sign": {"agree": 3, "disagree": 1}, "on_each_pair's_order": {"agree": 3, "disagree": 3}, "mean_difference": 1.68, "mean_absolute_difference_as_percent_of_the_mean_size": 66.9, "mean_absolute_difference_in_changes_between_members_as_percent_of_their_mean_size": 137.1}}}]}